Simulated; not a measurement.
{"formula": "Gd6C2O3N", "space_group": "C2/m", "property": "band gap", "method": {"name": "HSE06, without phonons or spin–orbit coupling", "program": "dft", "known_error": "In our tests HSE06 left no gap in two magnets that are measured to have one of about 1 eV or more."}, "notes": ["The calculation keeps the crystal's symmetry, so it could miss a gap that needs orbitals or charges to order, or atoms to pair.", "The remaining notes are on the crystal's structure and ground state.", "r²SCAN can choose the wrong magnetic order in a metal."], "values": {"band_gap_eV": 0.0}, "structure": {"cell": {"a": 6.132, "b": 10.621, "c": 6.107, "beta": 109.53}, "sites": [["Gd", "4i", 0.2479, 0, 0.242], ["Gd", "8j", 0.2474, 0.3336, 0.2431], ["C", "4g", 0, 0.1666, 0], ["O", "2c", 0, 0, 0.5], ["O", "4h", 0, 0.3323, 0.5], ["N", "2b", 0, 0.5, 0]], "relaxed_in": "r²SCAN", "starting_structure": "a guess, made by putting other elements into another crystal's structure, and relaxing or resizing it with learned potentials"}, "ground_state": {"method": "r²SCAN", "program": "dft", "energy_above_hull_meV_per_atom": 0, "band_gap_eV": 0.0, "magnetic_order": "antiferromagnetic"}, "run_times": {"this_property": ["HSE06 single point with band energies, 2 runs (24 atoms, 45 k-points, bands at 7 k-points, spin-polarised): 1.8 min each on 32 vCPUs (Intel Xeon).", "PBEsol+U single point, 2 runs (24 atoms, 9 k-points, spin-polarised): 15 to 18 s each on 4 vCPUs (Intel Xeon).", "PBEsol+U search for the lowest filling of the orbitals (24 atoms, 9 k-points, spin-polarised, light settings): 31 s on 4 vCPUs (Intel Xeon).", "Together these used 2.0 vCPU-hours."]}}